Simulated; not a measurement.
{"formula": "CuCoGaO4", "space_group": "Imma", "property": "infrared spectrum", "method": {"name": "r²SCAN+U (U = 2.3 eV on Co), from the harmonic vibrations at Γ and the Born charges, with those charges from Berry phases, and with the electronic permittivity in HSE06", "program": "dft", "known_error": "In our tests of r²SCAN on 200 measured infrared and Raman lines of 41 crystals, half of the frequencies were within 1.6% and nine in ten within 7%, soft ones worst, but no intensity was compared with a measurement; none of those tests was on a magnet."}, "notes": ["In our tests HSE06's electronic permittivity was 5% below the measured one in MnO, and 7 to 25% below PBEsol+U's in four oxides.", "By symmetry, the optical modes are 5Ag + 2B1g + 4B2g + 4B3g, seen in Raman spectra alone; 8B1u + 6B2u + 6B3u, seen in infrared spectra alone; and 4Au, seen in neither.", "Only a few kinds of bond are examined in naming a mode's motion, so it may also stretch others.", "The lines are at their harmonic, transverse frequencies. Stability away from Γ wasn't calculated. Intensities are areas, averaged over directions and for a mole of the formula as it's written. A relative one has the largest as 100, and is null where symmetry forbids the line. Brackets give the direction of the field that is absorbed. Only the main shares of the kinetic energy are given.", "The remaining notes are on the crystal's structure and ground state.", "r²SCAN binds monovalent Cu in oxides too weakly against divalent Cu and the metal, by about 0.1 eV for each Cu atom in our test against measurement. So it makes Cu₂O unstable against CuO and Cu, though the real one is stable.", "r²SCAN+U can choose the wrong magnetic order, or give one to a crystal that really has none."], "caution": "The crystal's structure or ground state is in some doubt; see the notes after the results.", "structure": {"cell": {"a": 5.872, "b": 5.873, "c": 8.314}, "sites": [["Cu", "4c", 0.25, 0.25, 0.25], ["Co", "4e", 0, 0.25, 0.6246], ["Ga", "4a", 0, 0, 0], ["O", "8h", 0, 0.0199, 0.2381], ["O", "8i", 0.2257, 0.25, 0.0102]], "relaxed_in": "r²SCAN+U (U = 2.3 eV on Co)", "starting_structure": "a calculated one from the Alexandria database"}, "values": {"infrared_active_lines": 20, "strongest_line_cm-1": 405, "its_intensity_km_per_mol": 1061, "total_intensity_km_per_mol": 3766, "highest_polar_longitudinal_frequency_cm-1": 664, "lines": [{"frequency_cm-1": 144, "symmetry": "B2u (∥ b)", "relative_intensity": 0, "raman_active": false, "kinetic_energy": "Ga 72%, Cu 19%"}, {"frequency_cm-1": 152, "symmetry": "Au", "relative_intensity": null, "raman_active": false, "kinetic_energy": "Ga 68%, Cu 23%"}, {"frequency_cm-1": 160, "symmetry": "B3u (∥ a)", "relative_intensity": 2, "raman_active": false, "kinetic_energy": "Cu 62%, Ga 25%"}, {"frequency_cm-1": 174, "symmetry": "B2u (∥ b)", "relative_intensity": 0, "raman_active": false, "kinetic_energy": "Co 48%, Ga 43%"}, {"frequency_cm-1": 182, "symmetry": "B3g", "relative_intensity": null, "raman_active": true, "kinetic_energy": "Co 89%"}, {"frequency_cm-1": 190, "symmetry": "B3u (∥ a)", "relative_intensity": 2, "raman_active": false, "kinetic_energy": "Co 48%, Cu 38%"}, {"frequency_cm-1": 193, "symmetry": "Ag", "relative_intensity": null, "raman_active": true, "kinetic_energy": "Co 87%"}, {"frequency_cm-1": 194, "symmetry": "B2g", "relative_intensity": null, "raman_active": true, "kinetic_energy": "Co 89%"}, {"frequency_cm-1": 196, "symmetry": "B1u (∥ c)", "relative_intensity": 0, "raman_active": false, "kinetic_energy": "Co 47%, Ga 23%, Cu 20%"}, {"frequency_cm-1": 233, "symmetry": "B1u (∥ c)", "relative_intensity": 1, "raman_active": false, "kinetic_energy": "Ga 55%, Cu 42%"}, {"frequency_cm-1": 238, "symmetry": "Au", "relative_intensity": null, "raman_active": false, "kinetic_energy": "Cu 68%, Ga 28%"}, {"frequency_cm-1": 314, "symmetry": "B2u (∥ b)", "relative_intensity": 15, "raman_active": false, "kinetic_energy": "Ga 36%, Cu 35%, Co 26%"}, {"frequency_cm-1": 325, "symmetry": "B1u (∥ c)", "relative_intensity": 2, "raman_active": false, "kinetic_energy": "Cu 46%, Ga 29%, Co 24%"}, {"frequency_cm-1": 331, "symmetry": "B3u (∥ a)", "relative_intensity": 0, "raman_active": false, "kinetic_energy": "Ga 40%, Cu 32%, Co 23%"}, {"frequency_cm-1": 332, "symmetry": "B1g", "relative_intensity": null, "raman_active": true, "kinetic_energy": "O 100%", "motion": "stretches Ga–O"}, {"frequency_cm-1": 335, "symmetry": "B2g", "relative_intensity": null, "raman_active": true, "kinetic_energy": "O 99%"}, {"frequency_cm-1": 350, "symmetry": "B3g", "relative_intensity": null, "raman_active": true, "kinetic_energy": "O 100%", "motion": "stretches Ga–O"}, {"frequency_cm-1": 353, "symmetry": "B1g", "relative_intensity": null, "raman_active": true, "kinetic_energy": "O 100%"}, {"frequency_cm-1": 370, "symmetry": "B1u (∥ c)", "relative_intensity": 22, "raman_active": false, "kinetic_energy": "Ga 60%, Cu 30%"}, {"frequency_cm-1": 372, "symmetry": "Ag", "relative_intensity": null, "raman_active": true, "kinetic_energy": "O 99%"}, {"frequency_cm-1": 405, "symmetry": "B3u (∥ a)", "relative_intensity": 100, "raman_active": false, "kinetic_energy": "O 69%, Cu 28%"}, {"frequency_cm-1": 411, "symmetry": "B2u (∥ b)", "relative_intensity": 60, "raman_active": false, "kinetic_energy": "O 78%, Ga 17%", "motion": "stretches Ga–O"}, {"frequency_cm-1": 423, "symmetry": "B3u (∥ a)", "relative_intensity": 6, "raman_active": false, "kinetic_energy": "O 86%"}, {"frequency_cm-1": 424, "symmetry": "Au", "relative_intensity": null, "raman_active": false, "kinetic_energy": "O 88%"}, {"frequency_cm-1": 427, "symmetry": "B1u (∥ c)", "relative_intensity": 64, "raman_active": false, "kinetic_energy": "O 65%, Cu 32%"}, {"frequency_cm-1": 441, "symmetry": "B2u (∥ b)", "relative_intensity": 25, "raman_active": false, "kinetic_energy": "O 84%", "motion": "stretches Ga–O"}, {"frequency_cm-1": 452, "symmetry": "B2g", "relative_intensity": null, "raman_active": true, "kinetic_energy": "O 93%"}, {"frequency_cm-1": 462, "symmetry": "B3g", "relative_intensity": null, "raman_active": true, "kinetic_energy": "O 91%", "motion": "stretches Co–O"}, {"frequency_cm-1": 465, "symmetry": "Ag", "relative_intensity": null, "raman_active": true, "kinetic_energy": "O 90%", "motion": "stretches Co–O and Ga–O"}, {"frequency_cm-1": 515, "symmetry": "B1u (∥ c)", "relative_intensity": 6, "raman_active": false, "kinetic_energy": "O 97%"}, {"frequency_cm-1": 525, "symmetry": "Au", "relative_intensity": null, "raman_active": false, "kinetic_energy": "O 98%", "motion": "stretches Ga–O"}, {"frequency_cm-1": 545, "symmetry": "B2g", "relative_intensity": null, "raman_active": true, "kinetic_energy": "O 97%", "motion": "stretches Co–O"}, {"frequency_cm-1": 550, "symmetry": "B3u (∥ a)", "relative_intensity": 23, "raman_active": false, "kinetic_energy": "O 90%", "motion": "stretches Co–O"}, {"frequency_cm-1": 563, "symmetry": "Ag", "relative_intensity": null, "raman_active": true, "kinetic_energy": "O 98%", "motion": "stretches Co–O"}, {"frequency_cm-1": 564, "symmetry": "B1u (∥ c)", "relative_intensity": 15, "raman_active": false, "kinetic_energy": "O 92%", "motion": "stretches Co–O and Ga–O"}, {"frequency_cm-1": 567, "symmetry": "B2u (∥ b)", "relative_intensity": 10, "raman_active": false, "kinetic_energy": "O 91%", "motion": "stretches Co–O"}, {"frequency_cm-1": 595, "symmetry": "B3g", "relative_intensity": null, "raman_active": true, "kinetic_energy": "O 98%", "motion": "stretches Ga–O"}, {"frequency_cm-1": 664, "symmetry": "B1u (∥ c)", "relative_intensity": 0, "raman_active": false, "kinetic_energy": "O 99%", "motion": "stretches Co–O and Ga–O"}, {"frequency_cm-1": 669, "symmetry": "Ag", "relative_intensity": null, "raman_active": true, "kinetic_energy": "O 100%", "motion": "stretches Co–O and Ga–O"}]}, "ground_state": {"method": "r²SCAN+U", "program": "dft", "energy_above_hull_meV_per_atom": 27, "magnetic_order": "antiferromagnetic"}, "notes_on_the_results": {"notes": ["The Born charges, as means over directions and each element's atoms, are 2.12 for Cu, 2.40 for Co, 3.17 for Ga and −1.92 for O. A line's dipole needn't follow from the mean Born charges, since their principal values run from 1.38 to 3.21 for Cu and from 1.55 to 4.93 for Ga.", "The remaining notes are on the crystal's structure and ground state.", "One compound that might be among its lowest competing phases, Cu₅Co₁₉O₃₂ (structure by analogy, space group R3m, with 56 atoms in its primitive cell), went uncalculated, so the energy above the hull may be too low.", "The crystal has moments on Cu, which has no U, and in our tests on such compounds the gap in r²SCAN+U was typically a third of HSE06's."]}, "run_times": {"this_property": ["r²SCAN+U finite-difference Γ-point phonons with their ground state (28 atoms, 150 k-points, spin-polarised): 27 min on 16 vCPUs (Intel Xeon).", "r²SCAN+U single point with Berry-phase polarisation, 16 runs (28 atoms, 245 k-points, spin-polarised): 40 s to 4.3 min each on 16 vCPUs, summing to 40 min.", "HSE06 single point (28 atoms, 36 k-points, spin-polarised): 12 min on 16 vCPUs (Intel Xeon).", "HSE06 DFPT permittivity and Born charges with their ground state (28 atoms, 36 k-points, further k-points of its own for the field's response, spin-polarised): 32 min on 32 vCPUs (Intel Xeon).", "Together these used 38 vCPU-hours."]}}